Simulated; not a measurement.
{"formula": "YNi2Sn", "space_group": "Pmma", "property": "plasma frequency and Fermi velocity", "method": {"name": "r²SCAN", "program": "The DFT code and BoltzTraP2 26.3.1", "known_error": "In our tests on 28 metals, its plasma frequencies missed the measured ones by 13% in the median and were mostly too high, most of all in the magnets Fe and FeSn, at 1.7 and 2.6 times the measured."}, "notes": ["BoltzTraP2 interpolated the bands from 4290 irreducible k-points. The sums over the Fermi surface are at 300 K, without spin–orbit coupling. The plasma frequency is Drude's, unscreened. All electrons are taken to have one mean free path λ, which isn't calculated. Correlations that make electrons heavier are left out."], "caution": "The crystal's structure or ground state is in some doubt; see the notes after the results.", "structure": {"cell": {"a": 5.146, "b": 4.03, "c": 6.888}, "sites": [["Y", "2e", 0.25, 0, 0.2698], ["Ni", "2b", 0, 0.5, 0], ["Ni", "2e", 0.25, 0, 0.8834], ["Sn", "2f", 0.25, 0.5, 0.6608]], "relaxed_in": "r²SCAN", "starting_structure": "a calculated one from the Alexandria database"}, "values": {"plasma_frequency_eV": 3.89, "rms_fermi_velocity_1e5_m_per_s": 4.17, "resistivity_times_mean_free_path_1e-16_ohm_m2": 14.6, "lowest_plasma_frequency_eV": 3.25, "highest_plasma_frequency_eV": 4.46, "resistivity_times_mean_free_path_along_best_axis_1e-16_ohm_m2": 10.9, "resistivity_times_mean_free_path_along_worst_axis_1e-16_ohm_m2": 22.2}, "ground_state": {"method": "r²SCAN", "program": "dft", "energy_above_hull_meV_per_atom": 38, "magnetic_order": "none"}, "notes_on_the_results": {"notes": ["The plasma frequency is 4.46 eV along b, 3.85 along a and 3.25 along c, with a root mean square of 3.89. On their own k-mesh, these sums have 0.59 states per eV and atom at the Fermi level.", "The resistivity times λ is 10.9 × 10⁻¹⁶ Ω m² along b, 14.6 along a and 22.2 along c, with a harmonic mean of 14.6.", "The remaining notes are on the crystal's structure and ground state.", "Another structure of this formula, one built by analogy with a form of YPt₂Sn, in space group P6_3/mmc, lies 8 meV per atom below the crystal."]}, "run_times": {"this_property": ["r²SCAN single point with band energies (8 atoms, 320 k-points, bands at 100 k-points): 19 s on 4 vCPUs (AMD EPYC).", "r²SCAN single point with band energies, 11 runs (8 atoms, 320 k-points): from 9 s (bands at 240 k-points) to 20 s (bands at 1,430 k-points) on 16 vCPUs, summing to 2.4 min.", "BoltzTraP2, band interpolation and Boltzmann transport, 4 runs (8 atoms, 6 bands): from 5 s (100 irreducible k-points) to 18 s (1,596 irreducible k-points) on 4 vCPUs (AMD EPYC), summing to 34 s.", "BoltzTraP2, band interpolation and Boltzmann transport (8 atoms, 6 bands, 4,290 irreducible k-points): 62 s on 32 vCPUs (AMD EPYC).", "Together these used 75 vCPU-minutes."]}}